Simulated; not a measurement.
{"fragment": "MoI2", "formula": "MoI2", "covered_by": "I*, 6 in the cell, or 5.3 a nm²", "face": "Mo(110)", "about": "Part of a network of reactions for the thermal atomic layer deposition of Mo on itself. The slab was cut from the crystal at rev-vdW-DF2's lattice (a = 3.149 Å), and is 6.7 Å thick, with its lowest 50% of atoms held. In rev-vdW-DF2's tests of this slab with Cl, CO and an adatom, a finer k-mesh than the energies' moved an energy of adsorption by up to 0.03 eV (1.5%), a wider cell (where the site was the same) by 0.02 eV (0.8%), and more held layers by 0.02 eV (0.9%), where the percentages are of those energies' mean size. ", "method": "Plane-wave PAW DFT in our DFT code. rev-vdW-DF2 made the structures and vibrations, from starts that learned potentials proposed, and r²SCAN+rVV10, optB88-vdW and RPBE are single points on those structures. optB88-vdW is close kin to rev-vdW-DF2, so their agreement shows little. RPBE has no dispersion, so it binds large fragments too weakly, to the slab and to each other. A star marks what is adsorbed. Energies are electronic, with no zero-point energy unless they say so. PET-MAD ran with D3 dispersion. The layer's copies are spectators, and whatever the equation names is added to them. Every structure has that same count, which stay whole on the slab but are arranged anew, and its energy is taken against the layer alone, as its own search arranged it, which needn't be the lowest way. What is added can squeeze the spectators into the rest of a small cell, which can cost more than on a wide face at this coverage. Only a metal atom that is added, bare or in a complex, may bond to spectators, and not if one of its ligands is their like. Any other bond to one counts as another species, and so as another step. Whether such a layer would form, or last at a process's temperature, isn't tested here.", "the_layer_alone_in_rev-vdW-DF2": {"copies_by_their_bonds": {"I to 3 Mo": 6}}, "known_errors": ["Against 9 binding energies of H, O and small molecules on Ru, Rh and Ir, derived from measurements, the mean absolute error was 0.33 eV (29% of the mean size) in rev-vdW-DF2, 0.49 (43%) in r²SCAN+rVV10, 0.33 (29%) in optB88-vdW and 0.29 (25%) in RPBE. In rev-vdW-DF2, all of them were too strong. RPBE's error is mostly that of NH₃ and two alkanes, which it binds too weakly or not at all. In rev-vdW-DF2, 7 differences between them of over 0.2 eV (0.61 on average) were 25% off, and 100% had the right sign. So rev-vdW-DF2 missed our pass mark (0.2 eV and 25%, with differences under 50% off and 85% right in sign). Trends between faces are barely tested. No measured case had a halogen, a precursor or a large ligand, or was on Mo or a compound.", "In all 26 whole reactions that were checked against tabulated enthalpies (of metal halides, carbonyls and RuO₄), all four methods put the way from the gaseous precursor to the film too far uphill, by a mean 1.6 to 1.9 eV a molecule (47% to 57% of the mean size). Their spread doesn't show this error, and how it's shared among the steps is unknown.", "That check is of clean faces. Among spectators only two values were checked, water's binding among O on Ru and CO's barrier to burning among O on Rh (with 0.44 of a layer, against the measured 0.5), and the mean absolute error was 0.18 eV (20% of the mean size) in rev-vdW-DF2, 0.33 (37%) in r²SCAN+rVV10, 0.18 (21%) in optB88-vdW and 0.27 (30%) in RPBE. These are too few for a pass.", "A lower arrangement may exist. A fragment that is no step's reactant has seldom had such a start.", "Of 161 random states and tops on covered faces, a search twice as long from another seed found one lower by over 0.1 eV for 29 (18%), by 1.12 eV at most, and only a higher one for 25. It found one for 1 of the 2 that had none.", "In 14 random cases with no spin in the narrower cells, VASP's r²SCAN+rVV10 gave the saddles' heights over their two ends within 0.008 eV of this program's on average (1.0% of their mean size), and 0.04 eV at worst."], "outcome": "The learned potential PET-MAD found no minimum in which it and the layer both stay whole, with no bond between them that would count here as another species. So DFT didn't run it, which doesn't show that it can't bind.", "its_starts": "it bonded to a spectator (56 starts)", "run_times": ["a search for a fragment's layers with the learned potential PET-MAD (74 atoms): 528 s on 16 vCPUs (AMD EPYC).", "anneals by molecular dynamics, and relaxations with a learned potential, and not DFT (70 atoms): 91 s on one shared H100.", "relaxations with a learned potential, and not DFT (70 atoms): 1 s on one shared H100.", "rev-vdW-DF2 relaxation of a slab in our DFT code, 4 runs (70 atoms): 46 to 75 s each on 16 vCPUs (AMD EPYC).", "rev-vdW-DF2 single point on a slab in our DFT code, with a search for lower electronic states (70 atoms): 257 s on 16 vCPUs (AMD EPYC).", "a search for a fragment's poses with the learned potential PET-MAD (67 atoms): 333 s on 16 vCPUs (AMD EPYC).", "a search for a fragment's poses among spectators with the learned potential PET-MAD (73 atoms): 102 s on 16 vCPUs (AMD EPYC)."]}